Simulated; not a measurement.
{"material": "amorphous Zr₃₉Te₆₁ oxide", "family": "optical oxide films and glasses", "design": {"base": "Te", "second": "Zr", "second_percent": 39, "third": null, "third_percent": 0, "fourth": null, "fourth_percent": 0}, "nominal_atomic_percent": {"O": 66.67, "Te": 20.33, "Zr": 13.0}, "method": "One cell of this glass, which learned potentials quenched from the melt and DFT then relaxed. One cell's values scatter about the glass's. Springs kept the hot anions from pairing. So fast a quench leaves more disorder than a real glass has, and the composition may really crystallise or unmix. VASP then calculated the cells in r²SCAN+rVV10 at one k-point, without spin. A cell counts as relaxed if no force is over 0.15 eV/Å. A learned potential proposes how the ions follow a strain or a field, and directions in which it slides are pinned. That can leave one cell's modulus a fifth too high. The moduli are Voigt's averages, an upper bound. Neighbours are counted within 1.32 times the cation's usual distance to its three nearest anions, and their means are over the cations. The mean bond length averages each kind of bond's median. The formation energy is from the elements' crystals and molecules, whose runs had their own cutoff and k-meshes, with no correction. The electrons' responses are plain r²SCAN's. The spectrum is of independent electrons on a finer mesh, with the empty bands raised by HSE06's shift. Tauc's line is fitted where α is 30,000 to 200,000 per cm, and no gap is given where it ends well below the cells' lowest transitions. The index is at 633 nm, from ε∞ in a finite field, with that spectrum's dispersion.", "check_against_measurements": {"summary": "Against measurements on dense films and bulk glasses of oxides and oxynitrides, this method's mean error, and its root-mean-square error in a change, were: density 1% low and 5% (45 cases); Young's modulus 18% low and 21% (29 cases); index 1% high and 3% (34 cases); dielectric constant κ 3% low and 37% (76 cases); Tauc gap 13% low and 23% (31 cases, and 1 with no value). Over amorphous materials of all sorts, they were 1% high and 2% for 50 bond lengths, and 1% high and 13% for 53 coordination numbers. No formation energy or thermal conductivity was compared.", "properties": {"density": {"bar": "met", "least_change_taken_as_resolved": "12%"}, "Young's modulus": {"bar": "missed, with an error in a change of 21% (23% among films), against a bar of 11% and 64% for predicting no change", "least_change_taken_as_resolved": "26%"}, "refractive index": {"bar": "missed, with an error in a change of 4.1% among films, against a bar of 3.5% and 19% for predicting no change", "least_change_taken_as_resolved": "7%"}, "dielectric constant κ": {"bar": "missed, with an error in a change of 37% (45% among films), against a bar of 15% and 90% for predicting no change", "least_change_taken_as_resolved": "57%"}, "Tauc gap": {"bar": "missed, with an error in a change of 23%, against a bar of 9% and 39% for predicting no change", "least_change_taken_as_resolved": "26%"}, "mean bond length": {"bar": "missed, with an error in a change of 2.7% among films, against a bar of 2% and 22% for predicting no change", "least_change_taken_as_resolved": "4%"}, "mean coordination number": {"bar": "missed, with an error in a change of 13% (15% among films), against a bar of 10% and 69% for predicting no change", "least_change_taken_as_resolved": "17%"}}}, "known_limit": "In the comparison with measurements, five of nine films with much La or Zr had a calculated κ of 1.6 to 1.8 times the measured one, though two of LaLuO₃ had a third too little. So a rise in κ that comes from adding either may not be real.", "atoms_in_the_cell": {"O": 66, "Te": 20, "Zr": 13}, "density_g_per_cm3": 5.344, "youngs_modulus_gpa": 71.156, "mean_coordination": 4.939, "mean_bond_length_angstrom": 2.049, "formation_energy_ev_per_atom": -2.114, "static_dielectric_constant": 16.868, "refractive_index": 2.13, "tauc_gap_ev": 3.898, "bulk_modulus_gpa": 46.636, "shear_modulus_gpa": 28.561, "electronic_dielectric_constant": 4.314, "hse06_gap_between_levels_at_gamma_ev": 3.78, "failures": [], "structure_from_the_learned_potential": {"cubic_cell_side_angstrom": 11.42, "positions_angstrom": {"O": [[2.599, 1.348, 4.395], [4.229, 0.327, 8.018], [9.884, 2.866, 2.297], [10.716, 6.527, 8.284], [10.826, 11.295, 9.958], [8.065, 8.643, 6.578], [6.594, 11.274, 6.388], [5.722, 11.157, 10.14], [0.141, 2.543, 4.42], [2.74, 7.944, 1.246], [7.757, 4.748, 1.764], [0.804, 1.14, 2.004], [4.949, 1.882, 5.888], [7.144, 2.069, 1.722], [1.962, 1.942, 10.368], [10.576, 0.753, 7.276], [5.051, 1.976, 3.216], [10.18, 5.619, 10.684], [2.879, 10.747, 6.225], [1.871, 5.512, 7.74], [8.133, 2.409, 6.417], [4.136, 5.911, 6.371], [10.612, 9.347, 7.554], [10.976, 2.505, 11.121], [5.966, 6.055, 11.199], [0.905, 5.14, 4.646], [2.56, 3.405, 5.824], [5.399, 9.045, 8.12], [3.019, 7.267, 3.75], [7.444, 7.487, 9.356], [10.099, 7.146, 5.611], [6.41, 4.449, 7.095], [9.54, 0.584, 1.479], [0.7, 8.291, 3.475], [5.462, 6.024, 2.378], [4.659, 3.789, 0.926], [8.34, 9.85, 9.302], [2.802, 10.13, 3.341], [1.794, 4.507, 10.916], [0.026, 7.46, 0.955], [4.895, 11.159, 4.451], [6.581, 3.831, 4.564], [3.898, 3.015, 7.842], [6.563, 8.442, 2.841], [7.789, 4.53, 9.707], [6.541, 2.091, 8.704], [0.205, 3.724, 8.859], [1.524, 7.566, 6.293], [8.846, 6.937, 2.454], [10.214, 8.32, 10.11], [7.106, 8.643, 0.315], [9.377, 2.478, 8.896], [1.654, 8.879, 10.185], [8.256, 0.588, 10.756], [8.297, 5.935, 7.659], [4.434, 8.586, 10.713], [9.316, 4.708, 4.185], [4.222, 4.702, 4.088], [10.084, 4.461, 6.751], [0.428, 10.423, 5.261], [7.452, 10.863, 3.827], [1.609, 1.803, 7.92], [3.889, 8.468, 5.929], [4.061, 4.789, 9.701], [7.409, 6.42, 5.044], [5.174, 10.721, 1.807]], "Te": [[6.415, 0.967, 4.784], [3.067, 7.124, 7.355], [1.245, 2.885, 0.445], [4.967, 1.325, 9.458], [6.948, 10.193, 2.087], [10.707, 1.255, 3.065], [10.278, 10.613, 6.244], [3.652, 0.413, 2.987], [8.689, 2.099, 0.6], [9.542, 5.112, 2.4], [0.109, 6.993, 10.469], [1.767, 3.48, 4.104], [2.909, 9.417, 11.411], [9.43, 10.396, 10.819], [1.409, 7.029, 2.33], [8.499, 7.925, 4.867], [4.174, 5.414, 0.061], [4.737, 6.572, 4.145], [6.653, 5.716, 8.799], [8.172, 1.313, 7.929]], "Zr": [[4.849, 10.185, 6.656], [4.829, 3.878, 6.021], [9.752, 4.648, 8.888], [5.985, 3.62, 2.558], [2.294, 3.819, 8.867], [7.042, 6.964, 1.419], [0.062, 5.873, 6.355], [9.16, 7.977, 8.226], [2.086, 9.213, 4.917], [6.268, 9.191, 9.908], [2.963, 1.375, 6.526], [8.135, 4.539, 5.857], [11.385, 1.65, 9.074]]}}, "structure_relaxed_by_dft": {"cubic_cell_side_angstrom": 11.421, "positions_angstrom": {"O": [[2.604, 1.337, 4.408], [4.226, 0.359, 8.033], [9.843, 2.867, 2.335], [10.719, 6.517, 8.305], [10.844, 11.261, 9.922], [8.065, 8.647, 6.552], [6.587, 11.265, 6.399], [5.759, 11.186, 10.097], [0.14, 2.542, 4.486], [2.705, 7.986, 1.226], [7.766, 4.72, 1.753], [0.748, 1.123, 2.128], [4.976, 1.898, 5.898], [7.134, 2.023, 1.709], [2.002, 1.929, 10.285], [10.53, 0.756, 7.267], [5.028, 1.988, 3.219], [10.191, 5.608, 10.699], [2.865, 10.751, 6.249], [1.846, 5.515, 7.73], [8.11, 2.426, 6.462], [4.099, 5.909, 6.37], [10.599, 9.365, 7.521], [11.045, 2.415, 11.145], [5.953, 6.059, 11.193], [0.906, 5.124, 4.662], [2.588, 3.416, 5.786], [5.361, 9.033, 8.151], [3.027, 7.273, 3.711], [7.436, 7.499, 9.293], [10.084, 7.144, 5.642], [6.397, 4.485, 7.082], [9.522, 0.57, 1.549], [0.689, 8.313, 3.462], [5.453, 6.045, 2.348], [4.679, 3.793, 0.911], [8.381, 9.845, 9.303], [2.818, 10.137, 3.366], [1.77, 4.456, 10.967], [0.022, 7.486, 0.934], [4.882, 11.18, 4.471], [6.575, 3.845, 4.559], [3.879, 3.017, 7.838], [6.541, 8.454, 2.779], [7.773, 4.554, 9.692], [6.54, 2.117, 8.739], [0.194, 3.722, 8.891], [1.511, 7.567, 6.289], [8.843, 6.911, 2.437], [10.242, 8.301, 10.086], [7.231, 8.624, 0.258], [9.37, 2.467, 8.921], [1.833, 8.81, 10.063], [8.303, 0.542, 10.782], [8.303, 5.929, 7.654], [4.535, 8.633, 10.842], [9.31, 4.731, 4.182], [4.226, 4.732, 4.058], [10.089, 4.455, 6.767], [0.412, 10.459, 5.277], [7.415, 10.827, 3.841], [1.558, 1.838, 7.851], [3.854, 8.476, 5.947], [4.025, 4.784, 9.729], [7.404, 6.437, 5.067], [5.16, 10.753, 1.847]], "Te": [[6.407, 0.953, 4.811], [3.058, 7.129, 7.346], [1.32, 2.8, 0.422], [4.966, 1.347, 9.469], [6.931, 10.222, 2.1], [10.647, 1.271, 3.147], [10.249, 10.632, 6.226], [3.644, 0.421, 2.995], [8.702, 2.053, 0.632], [9.54, 5.092, 2.39], [0.107, 6.963, 10.463], [1.739, 3.471, 4.098], [2.933, 9.427, 11.377], [9.478, 10.361, 10.815], [1.395, 7.065, 2.307], [8.51, 7.914, 4.863], [4.177, 5.415, 0.078], [4.739, 6.59, 4.089], [6.65, 5.728, 8.768], [8.156, 1.327, 7.963]], "Zr": [[4.827, 10.182, 6.689], [4.826, 3.908, 5.986], [9.745, 4.636, 8.907], [5.994, 3.6, 2.546], [2.282, 3.831, 8.864], [7.06, 6.982, 1.377], [0.073, 5.863, 6.363], [9.178, 7.98, 8.2], [2.055, 9.237, 4.925], [6.304, 9.208, 9.909], [2.961, 1.387, 6.518], [8.142, 4.542, 5.855], [11.392, 1.633, 9.059]]}}, "run_times": ["melt and quench on the learned potential PET-MAD-S 1.6 (with VASP's single points, to correct its pressure), 6 runs (99 to 102 atoms): 4,211 to 6,076 s each on 4 vCPUs (AMD EPYC, Intel Xeon).", "r²SCAN+rVV10 relaxation in VASP, 6 runs (99 to 102 atoms): 504 to 4,029 s each on 16 vCPUs (AMD EPYC).", "r²SCAN response to a field in VASP, 4 runs (99 to 102 atoms): 2,239 to 5,151 s each on 16 vCPUs (AMD EPYC).", "r²SCAN+rVV10 force constants in VASP, 4 runs (99 to 102 atoms): 815 to 1,045 s each on 16 vCPUs (AMD EPYC).", "r²SCAN+rVV10 elastic constants in VASP, 6 runs (99 to 102 atoms): 846 to 1,831 s each on 16 vCPUs (AMD EPYC, Intel Xeon).", "HSE06 levels in VASP, 4 runs (99 to 102 atoms): 312 to 1,499 s each on 16 vCPUs (AMD EPYC).", "r²SCAN optical spectrum in VASP, 4 runs (99 to 102 atoms): 605 to 1,761 s each on 16 vCPUs (AMD EPYC, Intel Xeon)."]}